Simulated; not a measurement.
{"formula": "Ba2SiO4", "space_group": "Pnma", "property": "band gap", "method": {"name": "HSE06, without phonons or spin–orbit coupling, but for the values that name the coupling", "program": "dft"}, "values": {"band_gap_eV": 6.42, "gap_type": "direct", "valence_top_at": "Γ", "conduction_bottom_at": "Γ", "least_direct_gap_eV": 6.42, "band_gap_with_spin_orbit_eV": 6.42}, "structure": {"cell": {"a": 7.521, "b": 5.802, "c": 10.257}, "sites": [["Ba", "4c", 0.0086, 0.25, 0.1943], ["Ba", "4c", 0.339, 0.25, 0.9155], ["Si", "4c", 0.272, 0.25, 0.5794], ["O", "4c", 0.1941, 0.25, 0.4291], ["O", "4c", 0.4885, 0.25, 0.584], ["O", "8d", 0.1928, 0.0189, 0.6498]], "relaxed_in": "r²SCAN", "starting_structure": "a guess, made by putting other elements into another crystal's structure, and relaxing or resizing it with learned potentials"}, "ground_state": {"method": "r²SCAN", "program": "dft", "energy_above_hull_meV_per_atom": 0, "band_gap_eV": 5.4, "magnetic_order": "none"}, "notes_on_the_results": {"notes": ["Spin–orbit coupling doesn't change the gap in r²SCAN on this structure, and so is taken not to change HSE06's.", "The remaining notes are on the crystal's structure and ground state.", "The crystal's relaxation began in space group P2_1/c with 28 atoms in the primitive cell, and ended within 0.03 Å of the higher symmetry of space group Pnma."], "on_the_method": {"known_error": "In our tests on 19 crystals other than halides to which it gave over 6 eV, HSE06 missed the measured gap, mostly an edge of absorption, by 0.65 eV on average, and was usually too narrow."}}, "run_times": {"this_property": ["HSE06 single point with band energies (28 atoms, 18 k-points, bands at 1 k-point): 21 s on 16 vCPUs (AMD EPYC).", "r²SCAN+SOC single point with band energies (28 atoms, 24 k-points, with a search for the band edges over many further k-points): 31 s on 16 vCPUs (AMD EPYC).", "Together these used 14 vCPU-minutes.", "Of these, the runs added for a study of the band edges with spin–orbit coupling (methods run: r²SCAN+SOC) used 8.3 vCPU-minutes.", "A calculation may also rest on runs that weren't added for it."]}}